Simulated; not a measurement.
{"material": "A free film of polar orthorhombic (Pca2₁) HfO2 with (011) faces, 4 layers of cations thick, at its crystal's own lattice, with 1 × (F⁻ added on the polarisation's positive face and O replaced by F on its negative one) in the cell", "series": ["A free film of polar orthorhombic (Pca2₁) HfO2 with (011) faces, at its crystal's own lattice, with 1 × (F⁻ added on the polarisation's positive face and O replaced by F on its negative one) in the cell. What changes is the thickness.", "A free film of polar orthorhombic (Pca2₁) HfO2 with (011) faces, 4 layers of cations thick, at its crystal's own lattice. What changes is what cancels the polarisation's bound charge.", "A free film of a compound in the phase polar orthorhombic (Pca2₁) with (011) faces, 4 layers of cations thick, at its crystal's own lattice, with 1 × (F⁻ added on the polarisation's positive face and O replaced by F on its negative one) in the cell. What changes is the compound."], "method": "Plane-wave PAW DFT in VASP 6.6.1, with static nuclei and a 600 eV cutoff, on a neutral periodic film of Hf8O15F2 with 14 Å of vacuum and a dipole correction. It was cut from the crystal's r²SCAN+rVV10 structure (indexed on a cell of 5.225, 5.015 and 5.038 Å at 90.0°, 90.0° and 90.0°), with a face of 5.225 × 7.108 Å at 90.0°. Energies are on a 2×1 k-mesh that is shifted off Γ. Levels are on a 2×2 one with Γ, which can miss a band's edge, and so are HSE06's energies, as differences from r²SCAN+rVV10's. One-shot HSE06 is HSE06's energy and levels on r²SCAN+rVV10's orbitals, without self-consistency. There is no vibrational energy, substrate or electrode. The learned potential PET-MAD, with an electrostatic term of ours, relaxed 768 arrangements of a face on 1 cut of the crystal, with the inside held, and then 12 whole films. With its steps, r²SCAN+rVV10 relaxed 1 structure. No larger cell was searched, and no other phase unless the film fell into it. Every atom was free, with no symmetry. The other functionals' values are single points on that structure and on its crystal's. By our own marks, a film keeps its phase if at most a twentieth of its middle layers' bonds break, as few are new, and as vectors they lie within 0.35 Å of the crystal's on average. A bond that moves by over 1.2 Å counts as broken.", "known_errors": ["We have no measured energy for this sort of ending.", "The crystals' ionisation energies in HSE06, one-shot or self-consistent, against 9 from photoemission on oxides and GaN: 7% off on average (our mark is 10%), and 3 are too large in size; the changes between them are 71% off (mark 50%), and 24 of 27 go the right way. This missed our marks.", "A search with twice the effort, from another seed, found a lower form, by over 0.02 J/m², in 3 of 34 films with an ending or moved ions that keep their phase. The largest gain was 0.09 J/m², or 8% of their mean surface energy.", "The records give the forms so found, but a film with no such start may have missed as much.", "In PBEsol, Quantum ESPRESSO's energies for each area differ from VASP's by 1.1% on average, in 82 of our bare films.", "On average over the 348 of our bare HfO2 films that had both, one-shot HSE06 differs from self-consistent HSE06 by 0.3% in the energy for each area, +0.05 eV (+0.6%) in the ionisation energy and +0.13 eV (+2.5%) in the gap.", "Another code, our DFT code, with its own PAW files, puts the polar, antipolar and tetragonal crystals' r²SCAN+rVV10 energies over the monoclinic's within 2.1 meV per cation of VASP's, and within 3.5%."], "doubts": ["Some of these results are doubtful; see the notes after them."], "thickness_at_the_crystal's_density_nm": 0.71, "r²SCAN+rVV10_phase": "Of the 31 bonds that its middle has as cut, it has broken 0, and it has made 1 new. As vectors they lie 0.23 Å from the crystal's. The coordination there is 6.6. So it keeps its phase.", "energies": {"about": "The film's energy over that of its crystal and the gases, for the area of its two faces, so it's their mean. The cell takes up 2 HF and gives off 1 H2O, as free molecules at 0 K.", "surface_energy_J_per_m2": {"r²SCAN+rVV10": 1.163, "r²SCAN": 0.924, "PBEsol": 0.86, "LDA": 1.041, "one-shot HSE06": 0.816, "HSE06": 0.81, "spread_as_percent_of_the_main_value": 30}, "the_compound's_usual_phase": "monoclinic (P2₁/c)", "the_film's_energy_over_that_phase's_crystal_and_the_gases_meV_per_cation": {"r²SCAN+rVV10": 718.5, "r²SCAN": 596.9, "PBEsol": 558.6, "LDA": 651.7, "one-shot HSE06": 544.5, "HSE06": 542.1}, "its_own_crystal's_part_of_that_meV_per_cation": {"r²SCAN+rVV10": 44.8, "r²SCAN": 61.7, "PBEsol": 60.0, "LDA": 48.6, "one-shot HSE06": 71.9, "HSE06": 72.4}, "energy_of_the_change_from_the_bare_film_eV": {"for": "each pair of charges", "r²SCAN+rVV10": -4.463, "r²SCAN": -4.387, "PBEsol": -4.109, "LDA": -4.437, "one-shot HSE06": -4.186, "HSE06": -4.18, "methods_agree_on_the_sign": "yes"}}, "r²SCAN+rVV10_stress": {"about": "The film's stress beyond its crystal's, as the mean of its two faces. It's positive where a face would shrink, and x is along the cell's first axis.", "surface_stress_N_per_m": {"xx": -0.78, "yy": 3.71, "xy": 0.05}}, "r²SCAN+rVV10_polarisation": {"the_crystal's_bound_charge_by_formal_charges": "0.91 e on each face of the cell (39 μC/cm²), positive on the bottom", "opposite_charge_of_the_moved_ions_e": 1, "cations'_mean_shift_against_the_anions_along_x_y_and_the_normal_A": {"in_the_crystal": [0.0, 0.204, -0.203], "in_the_film's_middle": [-0.009, 0.229, -0.222]}, "about_that_shift": "The film's is the crystal's, plus the mean change in each middle cation's offset from the centre of the 8 anions that are its nearest in the unstrained crystal.", "that_shift_in_the_middle_along_the_crystal's_as_percent_of_it": 111}, "levels_eV": {"the_top's_vacuum_over_the_bottom's": {"r²SCAN+rVV10": -1.89, "r²SCAN": -1.9, "PBEsol": -1.77, "LDA": -1.74, "HSE06": -2.0}, "about_the_edges": "Against the vacuum beside each face. The film's own edges are its last filled and first empty levels, wherever in the film they lie. The crystal's edges are those of the bulk, placed by the mean potential at the middle layers' cations, so they leave out surface states and confinement.", "the_film's_own_edges": {"r²SCAN+rVV10": {"top": {"ionisation_energy": 6.44, "electron_affinity": 1.92}, "bottom": {"ionisation_energy": 8.33, "electron_affinity": 3.81}, "gap": 4.52}, "one-shot HSE06": {"top": {"ionisation_energy": 7.19, "electron_affinity": 1.45}, "bottom": {"ionisation_energy": 9.08, "electron_affinity": 3.34}, "gap": 5.74}, "HSE06": {"top": {"ionisation_energy": 7.11, "electron_affinity": 1.57}, "bottom": {"ionisation_energy": 9.11, "electron_affinity": 3.56}, "gap": 5.55}}, "the_crystal's_edges": {"r²SCAN+rVV10": {"top": {"ionisation_energy": 6.75, "electron_affinity": 1.74}, "bottom": {"ionisation_energy": 8.64, "electron_affinity": 3.63}, "gap": 5.01}, "one-shot HSE06": {"top": {"ionisation_energy": 7.5, "electron_affinity": 1.23}, "bottom": {"ionisation_energy": 9.39, "electron_affinity": 3.12}, "gap": 6.27}, "HSE06": {"top": {"ionisation_energy": 7.46, "electron_affinity": 1.28}, "bottom": {"ionisation_energy": 9.46, "electron_affinity": 3.28}, "gap": 6.18}}, "change_in_the_crystal's_ionisation_energy_from_the_bare_film_as_the_faces'_mean": {"r²SCAN+rVV10": 1.06, "one-shot HSE06": 1.06, "HSE06": 1.11, "methods_agree_on_the_sign": "yes"}}, "r²SCAN+rVV10_structure": {"about": "Coordinations are Hoppe's effective ones, with their weighted bond lengths. An anion's charge is Bader's, with its hydrogens'. A face's anions are those down to 1.2 Å under its outer layer of cations.", "space_group_within_0.05_A": "P1", "its_cut_leaves_two_like_faces": false, "the_crystal": {"coordination": 6.8, "bond_A": 2.131, "bader_charge_e": 2.66, "anions": ["4 O on 3 cations at 2.10 Å, -1.32 e", "4 O on 4 cations at 2.17 Å, -1.34 e"]}, "layers_of_cations_from_the_top": {"coordination": [5.2, 6.6, 6.5, 5.6], "bond_A": [2.07, 2.128, 2.124, 2.067], "bader_charge_e": [2.6, 2.67, 2.63, 2.62]}, "spacings_between_them_A": [1.548, 2.04, 1.351], "their_changes_from_the_crystal's_percent": [-12.9, 14.8, -24.0], "each_face's_anions_and_any_foreign_ones_inside": {"top": ["1 F on 2 cations at 2.19 Å, -0.78 e", "1 O on 2 cations at 2.00 Å, -1.26 e", "3 O on 3 cations at 2.11 Å, -1.30 e"], "bottom": ["1 F on 1 cation at 1.90 Å, -0.69 e", "1 O on 2 cations at 1.97 Å, -1.24 e", "3 O on 3 cations at 2.09 Å, -1.29 e"]}, "cell_A": [[5.225, 0.0, 0.0], [0.0, 7.108, 0.0], [0.0, 0.0, 21.9]], "fractional_positions": {"O": "0.4362 0.9773 0.6801; 0.2762 0.5063 0.6556; 0.7350 0.4626 0.6454; 0.1264 0.2115 0.5985; 0.2355 0.7603 0.5715; 0.6225 0.1313 0.5701; 0.7329 0.7186 0.5578; 0.8536 0.3774 0.5072; 0.3154 0.4709 0.5028; 0.2540 0.0185 0.4892; 0.7558 0.9681 0.4723; 0.6791 0.6122 0.4220; 0.1686 0.7372 0.4207; 0.2615 0.2534 0.4027; 0.7771 0.2424 0.3999", "F": "0.8875 0.8740 0.6479; 0.9988 0.9448 0.3199", "Hf": "0.4605 0.2324 0.6435; 0.5156 0.7305 0.6384; 0.0161 0.4987 0.5838; 0.9645 0.9810 0.5567; 0.4695 0.7437 0.4812; 0.5318 0.2350 0.4730; 0.0104 0.4714 0.4280; 0.0292 0.0208 0.4028"}}, "notes_on_the_results": {"doubts": ["The bare film that its change counts from is only metastable, 0.54 J/m² over one that has left the phase, in r²SCAN+rVV10."]}, "run_times": ["a crystal's r²SCAN+rVV10 relaxation in VASP, with steps from PET-MAD, 6 runs (12 atoms): 264 to 519 s each on 8 vCPUs (AMD EPYC).", "a search of the faces with the learned potential PET-MAD, 5 runs (24 to 25 atoms): 155 to 547 s each on 16 vCPUs (AMD EPYC, Intel Xeon).", "a film's r²SCAN+rVV10 relaxation in VASP, with steps from PET-MAD, 4 runs (24 to 25 atoms): 378 to 2,059 s each on 8 vCPUs (AMD EPYC, Intel Xeon).", "relaxations with the learned potential PET-MAD, 2 runs (24 to 25 atoms): 58 to 99 s each on 8 vCPUs (AMD EPYC, Intel Xeon).", "a film's single points in VASP, in r²SCAN+rVV10, r²SCAN, PBEsol and the LDA, with Bader's charges by critic2, 2 runs (24 to 25 atoms): 328 to 390 s each on 8 vCPUs (AMD EPYC).", "a film's one-shot HSE06 single point in VASP, after one in r²SCAN+rVV10, 2 runs (24 to 25 atoms): 152 to 267 s each on 16 vCPUs (AMD EPYC).", "a film's HSE06 single point in VASP, after one in r²SCAN+rVV10, 2 runs (24 to 25 atoms): 793 to 1,348 s each on 16 vCPUs (AMD EPYC, Intel Xeon).", "a crystal's single points in VASP, in r²SCAN+rVV10, r²SCAN, PBEsol and the LDA, with Bader's charges by critic2, 2 runs (12 atoms): 138 to 257 s each on 8 vCPUs (AMD EPYC, Intel Xeon).", "a crystal's one-shot HSE06 single point in VASP, after one in r²SCAN+rVV10, 3 runs (12 atoms): 124 to 135 s each on 8 vCPUs (AMD EPYC, Intel Xeon).", "a crystal's HSE06 single point in VASP, after one in r²SCAN+rVV10, 3 runs (12 atoms): 583 to 711 s each on 32 vCPUs (AMD EPYC).", "a crystal's r²SCAN+rVV10 relaxation in VASP, with steps from PET-MAD, 3 runs (12 to 24 atoms): 415 to 482 s each on 16 vCPUs (AMD EPYC).", "a crystal's single points in VASP, in r²SCAN+rVV10, r²SCAN, PBEsol and the LDA, with Bader's charges by critic2 (12 atoms): 176 s on 16 vCPUs (AMD EPYC).", "a molecule's r²SCAN+rVV10 relaxation in VASP, and its single points in the other functionals, 2 runs (2 to 3 atoms): 457 to 496 s each on 16 vCPUs (AMD EPYC)."]}